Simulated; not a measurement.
{"formula": "Cu", "space_group": "Fm-3m", "property": "relaxed structure and ground state", "method": {"name": "BEEF-vdW", "program": "VASP 6.6.1", "in_general": "The crystal is relaxed with density functional theory in VASP, a plane-wave PAW code, using BEEF-vdW, a nonlocal van der Waals functional that was trained on molecules, solids and surfaces, with spin. DFT starts from a learned potential's guess (PET-MAD or PET-OMat) where that lies near the starting structure, and from the starting structure too where the guess goes far. A few collinear magnetic orders are tried wherever a moment survives, and the relaxation keeps the starting symmetry unless such an order lowers it. All this is at 0 K, for perfectly ordered crystals, without zero-point energy, spin–orbit coupling or a Hubbard U. VASP gives the energies, forces and stresses, and our own optimiser moves the atoms and the cell, with the stress corrected for the finite cutoff."}, "values": {"volume_Å3_per_atom": 12.36, "density_g_per_cm3": 8.54, "formation_energy_eV_per_atom": 0.0, "band_gap_eV": 0.0, "magnetic_order": "none"}, "structure": {"cell": {"a": 3.67}, "sites": [["Cu", "4a", 0, 0, 0]], "relaxed_in": "BEEF-vdW", "starting_structure": "a measured one from the Crystallography Open Database", "before_relaxation": {"space_group": "Fm-3m", "cell": {"a": 3.613}, "sites": [["Cu", "4a", 0, 0, 0]]}}, "measured": ["Measured at 293 K: a = 3.613 Å (Suh et al., Journal of Materials Science, 1988; COD 9013014). The relaxed volume is 4.8% larger."], "notes_on_the_results": {"notes": ["Relaxed Cu: space group Fm-3m, 1 atom in the primitive cell, 12.36 Å³ per atom, 8.54 g/cm³", "Neighbours: Cu has 12 Cu at 2.59 Å [cuboctahedron].", "Formation energy: 0.000 eV per atom, from fcc Cu (space group Fm-3m).", "Magnetism: no moments. No lower state came from starting with parallel spins.", "Band gap (BEEF-vdW): none, so it is a metal. The density of states at the Fermi level, averaged over about 0.1 eV, is 0.30 per eV per atom."]}, "run_times": {"this_calculation": ["VASP, BEEF-vdW single point, 3 runs (1 atom, light settings): from 7 s (15×15×15 k-mesh) to 11 s (7×7×7 k-mesh, spin-polarised) on 16 vCPUs, summing to 28 s.", "The learned potential PET-OMat, finite-difference Hessian to precondition DFT's relaxation, 2 runs (1 atom): 9 to 10 s each on 4 vCPUs (AMD EPYC).", "VASP, BEEF-vdW relaxation, 2 runs (1 atom, 3 steps): 34 s (16×16×16 k-mesh) and 37 s (20×20×20 k-mesh) on 16 vCPUs.", "VASP, BEEF-vdW single point with band energies (1 atom, 15×15×15 k-mesh, bands at 256 k-points): 15 s on 16 vCPUs (AMD EPYC).", "Together these used 32 vCPU-minutes."]}}